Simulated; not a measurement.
{"formula": "In5I6", "space_group": "C2/m", "property": "electric field gradients and quadrupole couplings", "method": {"name": "r²SCAN+rVV10", "program": "dft", "known_error": "In our tests on 74 crystals, 83 quadrupole couplings of various elements lay typically 10% from the measured ones, and within 25% four times in five, though small ones can be far off."}, "notes": ["The gradients are for atoms at rest. Vzz is the tensor's principal value of largest size. A coupling is the size of eQVzz/h, for the isotope's tabulated quadrupole moment Q (Stone, IAEA, INDC(NDS)-0833, 2021). A site's number counts its element's sites in the structure's order.", "Spin–orbit coupling is left out, which can move the gradients at and beside In and I. In our tests it moved some heavy elements' by next to nothing, and Bi's in Bi₂Se₃ by over half."], "caution": "Some of these results are doubtful; see the notes after them.", "values": {"sites": {"In1": {"Vzz_1e21_V_per_m2": 1.44, "asymmetry": 0.11, "isotope": "115In", "quadrupole_coupling_size_MHz": 27.0, "highest_NQR_line_MHz": 4.49}, "In2": {"Vzz_1e21_V_per_m2": -1.58, "asymmetry": 0.57, "isotope": "115In", "quadrupole_coupling_size_MHz": 29.6, "highest_NQR_line_MHz": 4.8}, "In3": {"Vzz_1e21_V_per_m2": -0.65, "asymmetry": 0.24, "isotope": "115In", "quadrupole_coupling_size_MHz": 12.1, "highest_NQR_line_MHz": 2.01}, "I1": {"Vzz_1e21_V_per_m2": -17.9, "asymmetry": 0.09, "Vzz_axis": "towards a neighbouring In", "isotope": "127I", "quadrupole_coupling_size_MHz": 298, "highest_NQR_line_MHz": 89.1}, "I2": {"Vzz_1e21_V_per_m2": -16.5, "asymmetry": 0.29, "Vzz_axis": "towards a neighbouring In", "isotope": "127I", "quadrupole_coupling_size_MHz": 275, "highest_NQR_line_MHz": 81.2}}}, "structure": {"cell": {"a": 8.104, "b": 14.097, "c": 8.107, "beta": 108.52}, "sites": [["In", "2a", 0, 0, 0], ["In", "4g", 0, 0.3403, 0], ["In", "4h", 0, 0.1657, 0.5], ["I", "4i", 0.2537, 0, 0.7326], ["I", "8j", 0.2518, 0.1678, 0.2531]], "relaxed_in": "r²SCAN+rVV10", "starting_structure": "a calculated one from the Alexandria database"}, "ground_state": {"method": "r²SCAN+rVV10", "program": "dft", "energy_above_hull_meV_per_atom": 79, "magnetic_order": "none"}, "notes_on_the_results": {"notes": ["By Löwdin's projections, I1's p orbital along the axis of Vzz holds 1.82 electrons, and the two across it 1.67 each on average; I2's p orbital along the axis of Vzz holds 1.81 electrons, and the two across it 1.67 each on average. These counts move charge from anions to cations, so they compare only between sites with like neighbours, and to about 0.03 electron. In our tests an imbalance of under 0.2 electron followed the gradient poorly.", "At In1, In2 and In3, a coarser mesh of k-points may change the gradient by up to a quarter, or by 0.04 × 10²¹ V/m² where it is small."]}, "run_times": {"this_property": ["r²SCAN+rVV10 single point with electric field gradients, 2 runs (11 atoms): 10 s (6×6×6 k-mesh) and 16 s (8×8×8 k-mesh) on 16 vCPUs (AMD EPYC).", "r²SCAN+rVV10 single point (11 atoms, 6×6×6 k-mesh): 40 s on 16 vCPUs (Intel Xeon).", "Together these used 18 vCPU-minutes."]}}